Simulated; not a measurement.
{"series": "Monolayers of CuInP₂S₆'s type, with Ag, La and X", "what_changes": "the element X", "about": "These values are gathered from the members' own records, and the series may have further members that aren't given here. A pair of members is compared in the methods that have both. The methods disagree on it if two put it in opposite orders, each by more than any stated margin, and it's otherwise too close to tell if one is within that margin. Signs are counted likewise. A percentage is null where the mean size is within the margin. Agreement between methods doesn't show that they're right.", "quantities": [{"quantity": "the size of the polarisation, in pC/m", "methods_and_checks": ["Plane-wave PAW DFT in VASP, for free-standing layers with static nuclei, each in its method's own structure. Any values in HSE06 or the RPA are instead single points on the r²SCAN+rVV10 structures. Each layer's type of structure is assumed, and it may never have been made in that form. The cell is hexagonal, with 10 atoms. The polar shift is the height of the mobile ion (Cu or Ag) over the middle of the chalcogens' two planes. The barrier is the top of the path over the polar form, with that form's lattice held. Polarisations, energies and gaps weren't checked against measurements. r²SCAN+rVV10's polar displacements are 21% off those measured in bulk crystals."], "members": [{"member": "AgLaP₂Se₆", "note": "In r²SCAN+rVV10 and r²SCAN another form lies lower.", "r²SCAN+rVV10": 1.79, "r²SCAN": 1.48, "PBEsol": 2.11, "LDA": 2.47, "HSE06": 1.83}, {"member": "AgLaP₂S₆", "note": "In r²SCAN+rVV10 and r²SCAN another form lies lower.", "r²SCAN+rVV10": 2.35, "r²SCAN": 1.7, "PBEsol": 2.54, "LDA": 3.18, "HSE06": 2.43}], "agreement": {"margin": 0.1, "all methods": {"on_each_member's_sign": {"agree": 2, "disagree": 0}, "on_each_pair's_order": {"agree": 1, "disagree": 0}}, "r²SCAN against r²SCAN+rVV10": {"on_each_member's_sign": {"agree": 2, "disagree": 0}, "on_each_pair's_order": {"agree": 1, "disagree": 0}, "mean_difference": -0.48, "mean_absolute_difference_as_percent_of_the_mean_size": 23.2, "mean_absolute_difference_in_changes_between_members_as_percent_of_their_mean_size": 60.7}, "PBEsol against r²SCAN+rVV10": {"on_each_member's_sign": {"agree": 2, "disagree": 0}, "on_each_pair's_order": {"agree": 1, "disagree": 0}, "mean_difference": 0.255, "mean_absolute_difference_as_percent_of_the_mean_size": 12.3, "mean_absolute_difference_in_changes_between_members_as_percent_of_their_mean_size": 23.2}, "LDA against r²SCAN+rVV10": {"on_each_member's_sign": {"agree": 2, "disagree": 0}, "on_each_pair's_order": {"agree": 1, "disagree": 0}, "mean_difference": 0.755, "mean_absolute_difference_as_percent_of_the_mean_size": 36.5, "mean_absolute_difference_in_changes_between_members_as_percent_of_their_mean_size": 26.8}, "HSE06 against r²SCAN+rVV10": {"on_each_member's_sign": {"agree": 2, "disagree": 0}, "on_each_pair's_order": {"agree": 1, "disagree": 0}, "mean_difference": 0.06, "mean_absolute_difference_as_percent_of_the_mean_size": 2.9, "mean_absolute_difference_in_changes_between_members_as_percent_of_their_mean_size": 7.1}}}, {"quantity": "the barrier to uniform reversal with the lattice held, in meV per cell", "methods_and_checks": ["Plane-wave PAW DFT in VASP, for free-standing layers with static nuclei, each in its method's own structure. Any values in HSE06 or the RPA are instead single points on the r²SCAN+rVV10 structures. Each layer's type of structure is assumed, and it may never have been made in that form. The cell is hexagonal, with 10 atoms. The polar shift is the height of the mobile ion (Cu or Ag) over the middle of the chalcogens' two planes. The barrier is the top of the path over the polar form, with that form's lattice held. Polarisations, energies and gaps weren't checked against measurements. r²SCAN+rVV10's polar displacements are 21% off those measured in bulk crystals."], "members": [{"member": "AgLaP₂Se₆", "note": "In r²SCAN+rVV10 and r²SCAN another form lies lower.", "r²SCAN+rVV10": 110.17, "r²SCAN": 94.0, "PBEsol": 217.22, "LDA": 261.23, "HSE06": 137.93}, {"member": "AgLaP₂S₆", "note": "In r²SCAN+rVV10 and r²SCAN another form lies lower.", "r²SCAN+rVV10": 120.38, "r²SCAN": 105.02, "PBEsol": 190.22, "LDA": 249.04, "HSE06": 155.84}], "agreement": {"margin": 0.5, "all methods": {"on_each_member's_sign": {"agree": 2, "disagree": 0}, "on_each_pair's_order": {"agree": 0, "disagree": 1}}, "r²SCAN against r²SCAN+rVV10": {"on_each_member's_sign": {"agree": 2, "disagree": 0}, "on_each_pair's_order": {"agree": 1, "disagree": 0}, "mean_difference": -15.8, "mean_absolute_difference_as_percent_of_the_mean_size": 13.7, "mean_absolute_difference_in_changes_between_members_as_percent_of_their_mean_size": 7.9}, "PBEsol against r²SCAN+rVV10": {"on_each_member's_sign": {"agree": 2, "disagree": 0}, "on_each_pair's_order": {"agree": 0, "disagree": 1}, "mean_difference": 88.4, "mean_absolute_difference_as_percent_of_the_mean_size": 76.7, "mean_absolute_difference_in_changes_between_members_as_percent_of_their_mean_size": 364.4}, "LDA against r²SCAN+rVV10": {"on_each_member's_sign": {"agree": 2, "disagree": 0}, "on_each_pair's_order": {"agree": 0, "disagree": 1}, "mean_difference": 140.0, "mean_absolute_difference_as_percent_of_the_mean_size": 121.3, "mean_absolute_difference_in_changes_between_members_as_percent_of_their_mean_size": 219.4}, "HSE06 against r²SCAN+rVV10": {"on_each_member's_sign": {"agree": 2, "disagree": 0}, "on_each_pair's_order": {"agree": 1, "disagree": 0}, "mean_difference": 31.6, "mean_absolute_difference_as_percent_of_the_mean_size": 27.4, "mean_absolute_difference_in_changes_between_members_as_percent_of_their_mean_size": 75.4}}}, {"quantity": "the energy with no polar shift over the polar form's, on that form's lattice, in meV per cell", "methods_and_checks": ["Plane-wave PAW DFT in VASP, for free-standing layers with static nuclei, each in its method's own structure. Any values in HSE06 or the RPA are instead single points on the r²SCAN+rVV10 structures. Each layer's type of structure is assumed, and it may never have been made in that form. The cell is hexagonal, with 10 atoms. The polar shift is the height of the mobile ion (Cu or Ag) over the middle of the chalcogens' two planes. The barrier is the top of the path over the polar form, with that form's lattice held. Polarisations, energies and gaps weren't checked against measurements. r²SCAN+rVV10's polar displacements are 21% off those measured in bulk crystals."], "members": [{"member": "AgLaP₂Se₆", "note": "In r²SCAN+rVV10 and r²SCAN another form lies lower.", "r²SCAN+rVV10": 110.17, "r²SCAN": 94.0, "PBEsol": 217.22, "LDA": 261.23, "HSE06": 137.93}, {"member": "AgLaP₂S₆", "note": "In r²SCAN+rVV10 and r²SCAN another form lies lower.", "r²SCAN+rVV10": 120.38, "r²SCAN": 105.02, "PBEsol": 190.22, "LDA": 249.04, "HSE06": 155.84}], "agreement": {"margin": 0.5, "all methods": {"on_each_member's_sign": {"agree": 2, "disagree": 0}, "on_each_pair's_order": {"agree": 0, "disagree": 1}}, "r²SCAN against r²SCAN+rVV10": {"on_each_member's_sign": {"agree": 2, "disagree": 0}, "on_each_pair's_order": {"agree": 1, "disagree": 0}, "mean_difference": -15.8, "mean_absolute_difference_as_percent_of_the_mean_size": 13.7, "mean_absolute_difference_in_changes_between_members_as_percent_of_their_mean_size": 7.9}, "PBEsol against r²SCAN+rVV10": {"on_each_member's_sign": {"agree": 2, "disagree": 0}, "on_each_pair's_order": {"agree": 0, "disagree": 1}, "mean_difference": 88.4, "mean_absolute_difference_as_percent_of_the_mean_size": 76.7, "mean_absolute_difference_in_changes_between_members_as_percent_of_their_mean_size": 364.4}, "LDA against r²SCAN+rVV10": {"on_each_member's_sign": {"agree": 2, "disagree": 0}, "on_each_pair's_order": {"agree": 0, "disagree": 1}, "mean_difference": 140.0, "mean_absolute_difference_as_percent_of_the_mean_size": 121.3, "mean_absolute_difference_in_changes_between_members_as_percent_of_their_mean_size": 219.4}, "HSE06 against r²SCAN+rVV10": {"on_each_member's_sign": {"agree": 2, "disagree": 0}, "on_each_pair's_order": {"agree": 1, "disagree": 0}, "mean_difference": 31.6, "mean_absolute_difference_as_percent_of_the_mean_size": 27.4, "mean_absolute_difference_in_changes_between_members_as_percent_of_their_mean_size": 75.4}}}, {"quantity": "the polar shift, in Å", "methods_and_checks": ["Plane-wave PAW DFT in VASP, for free-standing layers with static nuclei, each in its method's own structure. Any values in HSE06 or the RPA are instead single points on the r²SCAN+rVV10 structures. Each layer's type of structure is assumed, and it may never have been made in that form. The cell is hexagonal, with 10 atoms. The polar shift is the height of the mobile ion (Cu or Ag) over the middle of the chalcogens' two planes. The barrier is the top of the path over the polar form, with that form's lattice held. Polarisations, energies and gaps weren't checked against measurements. r²SCAN+rVV10's polar displacements are 21% off those measured in bulk crystals."], "members": [{"member": "AgLaP₂Se₆", "note": "In r²SCAN+rVV10 and r²SCAN another form lies lower.", "r²SCAN+rVV10": 0.735, "r²SCAN": 0.756, "PBEsol": 0.805, "LDA": 0.808}, {"member": "AgLaP₂S₆", "note": "In r²SCAN+rVV10 and r²SCAN another form lies lower.", "r²SCAN+rVV10": 0.886, "r²SCAN": 0.965, "PBEsol": 0.932, "LDA": 0.92}], "agreement": {"margin": 0.01, "all methods": {"on_each_member's_sign": {"agree": 2, "disagree": 0}, "on_each_pair's_order": {"agree": 1, "disagree": 0}}, "r²SCAN against r²SCAN+rVV10": {"on_each_member's_sign": {"agree": 2, "disagree": 0}, "on_each_pair's_order": {"agree": 1, "disagree": 0}, "mean_difference": 0.05, "mean_absolute_difference_as_percent_of_the_mean_size": 6.2, "mean_absolute_difference_in_changes_between_members_as_percent_of_their_mean_size": 38.4}, "PBEsol against r²SCAN+rVV10": {"on_each_member's_sign": {"agree": 2, "disagree": 0}, "on_each_pair's_order": {"agree": 1, "disagree": 0}, "mean_difference": 0.058, "mean_absolute_difference_as_percent_of_the_mean_size": 7.2, "mean_absolute_difference_in_changes_between_members_as_percent_of_their_mean_size": 15.9}, "LDA against r²SCAN+rVV10": {"on_each_member's_sign": {"agree": 2, "disagree": 0}, "on_each_pair's_order": {"agree": 1, "disagree": 0}, "mean_difference": 0.0535, "mean_absolute_difference_as_percent_of_the_mean_size": 6.6, "mean_absolute_difference_in_changes_between_members_as_percent_of_their_mean_size": 25.8}}}, {"quantity": "the gap, in eV", "methods_and_checks": ["Plane-wave PAW DFT in VASP, for free-standing layers with static nuclei, each in its method's own structure. Any values in HSE06 or the RPA are instead single points on the r²SCAN+rVV10 structures. Each layer's type of structure is assumed, and it may never have been made in that form. The cell is hexagonal, with 10 atoms. The polar shift is the height of the mobile ion (Cu or Ag) over the middle of the chalcogens' two planes. The barrier is the top of the path over the polar form, with that form's lattice held. Polarisations, energies and gaps weren't checked against measurements. r²SCAN+rVV10's polar displacements are 21% off those measured in bulk crystals."], "members": [{"member": "AgLaP₂Se₆", "note": "In r²SCAN+rVV10 and r²SCAN another form lies lower.", "r²SCAN+rVV10": 2.132, "r²SCAN": 2.157, "PBEsol": 1.622, "PBEsol with spin–orbit coupling": 1.572, "LDA": 1.568, "HSE06": 2.682}, {"member": "AgLaP₂S₆", "note": "In r²SCAN+rVV10 and r²SCAN another form lies lower.", "r²SCAN+rVV10": 2.696, "r²SCAN": 2.749, "PBEsol": 2.335, "PBEsol with spin–orbit coupling": 2.323, "LDA": 2.306, "HSE06": 3.376}], "agreement": {"margin": 0.02, "all methods": {"on_each_member's_sign": {"agree": 2, "disagree": 0}, "on_each_pair's_order": {"agree": 1, "disagree": 0}}, "r²SCAN against r²SCAN+rVV10": {"on_each_member's_sign": {"agree": 2, "disagree": 0}, "on_each_pair's_order": {"agree": 1, "disagree": 0}, "mean_difference": 0.039, "mean_absolute_difference_as_percent_of_the_mean_size": 1.6, "mean_absolute_difference_in_changes_between_members_as_percent_of_their_mean_size": 5.0}, "PBEsol against r²SCAN+rVV10": {"on_each_member's_sign": {"agree": 2, "disagree": 0}, "on_each_pair's_order": {"agree": 1, "disagree": 0}, "mean_difference": -0.436, "mean_absolute_difference_as_percent_of_the_mean_size": 18.0, "mean_absolute_difference_in_changes_between_members_as_percent_of_their_mean_size": 26.4}, "PBEsol with spin–orbit coupling against r²SCAN+rVV10": {"on_each_member's_sign": {"agree": 2, "disagree": 0}, "on_each_pair's_order": {"agree": 1, "disagree": 0}, "mean_difference": -0.467, "mean_absolute_difference_as_percent_of_the_mean_size": 19.3, "mean_absolute_difference_in_changes_between_members_as_percent_of_their_mean_size": 33.2}, "LDA against r²SCAN+rVV10": {"on_each_member's_sign": {"agree": 2, "disagree": 0}, "on_each_pair's_order": {"agree": 1, "disagree": 0}, "mean_difference": -0.477, "mean_absolute_difference_as_percent_of_the_mean_size": 19.8, "mean_absolute_difference_in_changes_between_members_as_percent_of_their_mean_size": 30.9}, "HSE06 against r²SCAN+rVV10": {"on_each_member's_sign": {"agree": 2, "disagree": 0}, "on_each_pair's_order": {"agree": 1, "disagree": 0}, "mean_difference": 0.615, "mean_absolute_difference_as_percent_of_the_mean_size": 25.5, "mean_absolute_difference_in_changes_between_members_as_percent_of_their_mean_size": 23.0}}}]}